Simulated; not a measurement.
{"formula": "Ni2ZrSn", "space_group": "Fm-3m", "property": "relaxed structure and ground state", "method": {"name": "PBE+D3", "program": "dft", "in_general": "The crystal is relaxed with density functional theory in a plane-wave PAW code, using PBE+D3, with spin. That is PBE, a GGA functional, with the D3(BJ) correction for dispersion forces. DFT starts from a learned potential's guess (PET-MAD or PET-OMat) where that lies near the starting structure, and from the starting structure too where the guess goes far. A few collinear magnetic orders are tried wherever a moment survives, and the relaxation keeps the starting symmetry unless such an order lowers it. All this is at 0 K, for perfectly ordered crystals, without zero-point energy, spin–orbit coupling or a Hubbard U."}, "values": {"volume_Å3_per_atom": 15.2, "density_g_per_cm3": 8.94, "formation_energy_eV_per_atom": -0.562, "band_gap_eV": 0.0, "magnetic_order": "none"}, "structure": {"cell": {"a": 6.242}, "sites": [["Ni", "8c", 0.25, 0.25, 0.25], ["Zr", "4a", 0, 0, 0], ["Sn", "4b", 0.5, 0.5, 0.5]], "relaxed_in": "PBE+D3", "starting_structure": "a measured one from the Crystallography Open Database", "before_relaxation": {"space_group": "Fm-3m", "cell": {"a": 6.276}, "sites": [["Ni", "8c", 0.25, 0.25, 0.25], ["Zr", "4a", 0, 0, 0], ["Sn", "4b", 0.5, 0.5, 0.5]]}}, "measured": ["Measured at an unlisted temperature: a = 6.276 Å (Journal of Magnetism and Magnetic Materials 30, 374, 1983; COD 1539558). The relaxed volume is 1.6% smaller."], "notes_on_the_results": {"notes": ["Relaxed Ni₂ZrSn: space group Fm-3m, 4 atoms in the primitive cell, 15.20 Å³ per atom, 8.94 g/cm³", "Neighbours: Ni has 4 Zr at 2.70 Å, 4 Sn at 2.70 Å and 6 Ni at 3.12 Å. Zr has 8 Ni at 2.70 Å and 6 Sn at 3.12 Å. Sn has 8 Ni at 2.70 Å and 6 Zr at 3.12 Å.", "Formation energy: −0.562 eV per atom, from ferromagnetic fcc Ni (space group Fm-3m), hcp Zr (space group P6_3/mmc) and white Sn (space group I4_1/amd; PBE+D3 puts this form 49 meV per atom lower than grey Sn).", "Magnetism: no moments. No lower state came from starting with parallel spins.", "Band gap (PBE+D3): none, so it is a metal. The density of states at the Fermi level, averaged over about 0.1 eV, is 0.53 per eV per atom."]}, "run_times": {"this_calculation": ["PBE+D3 single point, 4 runs (4 atoms): from 2 s (5×5×5 k-mesh, spin-polarised) to 3 s (8×8×8 k-mesh, spin-polarised, light settings) on 4 vCPUs (AMD EPYC), summing to 10 s.", "PBE+D3 relaxation, 2 runs (4 atoms): 3 s (9×9×9 k-mesh, 5 steps) and 5 s (15×15×15 k-mesh, 4 steps) on 4 vCPUs (AMD EPYC).", "PBE+D3 single point with band energies (4 atoms, 9×9×9 k-mesh, bands at 132 k-points): 4 s on 4 vCPUs (AMD EPYC).", "s-dftd3, D3 dispersion energies at several volumes (4 atoms): 1 s on 4 vCPUs (Intel Xeon).", "Together these used 92 vCPU-seconds."]}}